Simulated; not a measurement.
{"material": "RuAl(110) on ZrN(001) (rock salt structure)", "family": "metal films on conducting carbides and nitrides", "design": {"metal": "RuAl(110)", "substrate": "ZrN(001)"}, "interface": "RuAl(110) on ZrN(001) (rock salt structure)", "metal_structure": "caesium chloride", "model": "A clean film on a clean face, at 0 K. It is strained to a common cell with at least six of its atoms to a layer, and never to a smaller one or a multiple of that, even where the two lattices match, so it usually meets the face at many different sites. The work of adhesion is the work to part them, or twice the metal's surface energy if that is less. The contact angle follows from it by the Young–Dupré equation.", "method": "r²SCAN+rVV10 with PAW at 450 eV, in the DFT code. The learned potential PET-MAD searched for the face's reconstruction and the film's placing, and DFT relaxed the lowest that it found, with the ceramic's lower half held and the film's outer layers rigid. There is no dipole correction. Each material's crystal and surface energy, and an insulator's band edges, were calculated once beforehand, and aren't among this design's timed runs.", "check_against_measurements": {"summary": "The work of adhesion was compared with published wetting, mostly read at second hand (Samsonov 1980, Xiao 1996, Nicholas 1998, Frage 2002, and others). Nearly all is of liquid drops, whose works were divided by 0.78, the median ratio of the liquids' measured tensions to the calculated surface energies. Only six pairs on these crystals were scored, too few for a verdict. Changes between Ag, Cu, Co and Ni on TiN were 0.89 J/m² off, against 1.68 for predicting none. The one change of substrate was 2.7 J/m² off, against a single doubtful angle for Co on ZrN, so the least change is supported only for a change of metal. On TiN and TiC, Ag, Cu, Co and Sn came out 0.5 to 1.2 J/m² too high. Pairs that reacted in the laboratory or were disputed were left out, though some are allowed here, such as Co on TiC. The angle was not scored, and the height is unchecked. Those six are all on the rock salt structure. Two that were found later, Cu on Mo₂C and Ag on Ti₂SnC, were missed by 0.1 and 0.2 J/m². The second was calculated to wet fully, so its value is just twice silver's surface energy. The other structures are unchecked, as are films of Sb, Bi and compounds.", "properties": {"work of adhesion": {"bar": "missed, with an error in a change of 1.30 J/m² where at most 0.45 was allowed, on 4 independent changes where 8 were needed", "least_change_taken_as_resolved": "1.5 J/m²"}}}, "warnings": ["The film is perfectly ordered, and none of its elements is let gather at a face. Its contact angle is only formal."], "work_of_adhesion_J_per_m2": 2.96, "work_to_part_J_per_m2": 2.96, "work_to_part_before_sides_relax_J_per_m2": 4.6, "work_to_part_by_PET_MAD_J_per_m2": 2.16, "given_back_as_sides_relax_J_per_m2": {"film": 0.7, "ceramic": 0.93}, "contact_angle_degrees": 84, "metal_surface_energy_J_per_m2": 2.7, "ceramic_surface_energy_mean_of_both_faces_J_per_m2": 1.92, "first_layer_above_highest_ceramic_atom_angstrom": 2.41, "first_layer_to_nearest_ceramic_atom": {"Al–Zr": {"least_angstrom": 2.89, "mean_angstrom": 2.97, "film_atoms": 5, "film_atoms_near_the_least": 4, "near_means_within_angstrom": 0.35}, "Al–N": {"least_angstrom": 2.66, "mean_angstrom": 3.19, "film_atoms": 5, "film_atoms_near_the_least": 1, "near_means_within_angstrom": 0.35}, "Ru–Zr": {"least_angstrom": 2.63, "mean_angstrom": 2.77, "film_atoms": 5, "film_atoms_near_the_least": 4, "near_means_within_angstrom": 0.35}, "Ru–N": {"least_angstrom": 2.19, "mean_angstrom": 2.87, "film_atoms": 5, "film_atoms_near_the_least": 2, "near_means_within_angstrom": 0.35}}, "in_the_top_angstrom_of_a_cell_of_the_bare_face": "1 N and 1 Zr", "area_angstrom2": 62.9, "film_principal_strains": [0.0314, -0.0276], "angle_as_laid_between_film_shortest_in_plane_bond_and_face_shortest_repeat_degrees": 7.1, "k_mesh": [4, 3, 1], "crystals": ["RuAl is indexed in Pm-3m, with a = 2.977 Å, as DFT relaxed it. It started from the Crystallography Open Database's entry 1527371, which PET-MAD relaxed first."], "structure_relaxed_by_PET_MAD": {"cell_angstrom": [[3.237, 6.473, 0.0], [-6.473, 6.473, 0.0], [0.0, 0.0, 26.949]], "elements": ["Zr", "Zr", "Zr", "Zr", "Zr", "Zr", "N", "N", "N", "N", "N", "N", "Zr", "Zr", "Zr", "Zr", "Zr", "Zr", "N", "N", "N", "N", "N", "N", "Zr", "Zr", "Zr", "Zr", "Zr", "Zr", "N", "N", "N", "N", "N", "N", "Zr", "Zr", "Zr", "Zr", "Zr", "Zr", "N", "N", "N", "N", "N", "N", "Al", "Al", "Al", "Al", "Al", "Ru", "Ru", "Ru", "Ru", "Ru", "Al", "Al", "Al", "Al", "Al", "Ru", "Ru", "Ru", "Ru", "Ru", "Al", "Al", "Al", "Al", "Al", "Ru", "Ru", "Ru", "Ru", "Ru", "Al", "Al", "Al", "Al", "Al", "Ru", "Ru", "Ru", "Ru", "Ru"], "positions_angstrom": [[-1.618, 4.854, 5.649], [-1.618, 8.091, 5.649], [-1.618, 11.328, 5.649], [-4.855, 8.091, 5.649], [1.618, 4.854, 5.649], [1.618, 8.091, 5.649], [-3.236, 6.472, 5.5], [-3.236, 9.709, 5.5], [-3.236, 12.946, 5.5], [0.0, 3.236, 5.5], [0.0, 6.472, 5.5], [0.0, 9.709, 5.5], [-3.236, 3.236, 7.828], [-3.236, 6.473, 7.828], [-3.236, 9.71, 7.828], [0.0, 0.0, 7.828], [0.0, 3.236, 7.828], [0.0, 6.473, 7.828], [-1.618, 4.855, 7.828], [-1.618, 8.091, 7.828], [-4.855, 4.855, 7.828], [-4.855, 8.091, 7.828], [1.618, 4.855, 7.828], [-1.618, 1.618, 7.828], [-1.619, 4.845, 10.107], [-1.603, 8.102, 10.137], [-4.854, 4.856, 10.118], [-4.869, 8.085, 10.138], [1.62, 4.866, 10.106], [-1.617, 1.62, 10.128], [-3.235, 6.485, 10.226], [-3.232, 9.702, 10.226], [0.01, 0.008, 10.204], [0.008, 3.235, 10.223], [-0.001, 6.478, 10.225], [-3.239, 3.232, 10.204], [0.016, 9.668, 12.672], [-3.212, 6.438, 12.534], [-3.255, 9.75, 12.536], [3.226, 6.517, 12.671], [-0.022, 3.299, 12.626], [0.029, 6.417, 12.617], [-1.604, 4.861, 12.262], [-1.627, 8.099, 12.431], [-4.852, 4.855, 12.321], [-4.84, 8.088, 12.43], [1.61, 4.853, 12.262], [-1.614, 1.621, 12.287], [-1.611, 11.328, 14.943], [-3.615, 15.18, 15.277], [-5.466, 19.092, 15.25], [-0.99, 16.495, 15.253], [-6.088, 13.94, 15.276], [-1.812, 8.539, 14.597], [-3.92, 12.535, 15.142], [-5.785, 16.58, 15.144], [-1.424, 14.107, 14.599], [-3.228, 17.797, 15.199], [-7.124, 15.844, 17.167], [-2.575, 13.274, 17.163], [-4.528, 17.162, 17.289], [0.006, 14.559, 17.106], [-5.169, 11.953, 17.292], [-2.852, 10.642, 17.199], [-4.85, 14.557, 17.296], [-0.372, 12.006, 17.199], [-2.237, 15.823, 17.272], [-4.225, 19.766, 17.272], [-1.612, 11.319, 19.344], [-3.554, 15.203, 19.344], [-5.496, 19.087, 19.344], [-0.965, 16.498, 19.344], [-6.143, 13.908, 19.344], [-1.936, 8.73, 19.344], [-3.878, 12.614, 19.344], [-5.82, 16.498, 19.344], [-1.288, 13.908, 19.344], [-3.23, 17.792, 19.344], [-7.114, 15.85, 21.449], [-2.583, 13.261, 21.449], [-4.525, 17.145, 21.449], [0.006, 14.556, 21.449], [-5.172, 11.966, 21.449], [-2.907, 10.672, 21.449], [-4.849, 14.556, 21.449], [-0.317, 11.966, 21.449], [-2.259, 15.85, 21.449], [-4.201, 19.734, 21.449]]}, "structure_relaxed_by_DFT": {"cell_angstrom": [[3.237, 6.473, 0.0], [-6.473, 6.473, 0.0], [0.0, 0.0, 26.949]], "elements": ["Zr", "Zr", "Zr", "Zr", "Zr", "Zr", "N", "N", "N", "N", "N", "N", "Zr", "Zr", "Zr", "Zr", "Zr", "Zr", "N", "N", "N", "N", "N", "N", "Zr", "Zr", "Zr", "Zr", "Zr", "Zr", "N", "N", "N", "N", "N", "N", "Zr", "Zr", "Zr", "Zr", "Zr", "Zr", "N", "N", "N", "N", "N", "N", "Al", "Al", "Al", "Al", "Al", "Ru", "Ru", "Ru", "Ru", "Ru", "Al", "Al", "Al", "Al", "Al", "Ru", "Ru", "Ru", "Ru", "Ru", "Al", "Al", "Al", "Al", "Al", "Ru", "Ru", "Ru", "Ru", "Ru", "Al", "Al", "Al", "Al", "Al", "Ru", "Ru", "Ru", "Ru", "Ru"], "positions_angstrom": [[-1.618, 4.854, 5.649], [-1.618, 8.091, 5.649], [-1.618, 11.328, 5.649], [-4.855, 8.091, 5.649], [1.618, 4.854, 5.649], [1.618, 8.091, 5.649], [-3.236, 6.472, 5.5], [-3.236, 9.709, 5.5], [-3.236, 12.946, 5.5], [0.0, 3.236, 5.5], [0.0, 6.472, 5.5], [0.0, 9.709, 5.5], [-3.236, 3.236, 7.828], [-3.236, 6.473, 7.828], [-3.236, 9.71, 7.828], [0.0, 0.0, 7.828], [0.0, 3.236, 7.828], [0.0, 6.473, 7.828], [-1.618, 4.855, 7.828], [-1.618, 8.091, 7.828], [-4.855, 4.855, 7.828], [-4.855, 8.091, 7.828], [1.618, 4.855, 7.828], [-1.618, 1.618, 7.828], [-1.615, 4.846, 10.095], [-1.606, 8.098, 10.143], [-4.855, 4.854, 10.107], [-4.868, 8.083, 10.142], [1.615, 4.862, 10.095], [-1.618, 1.618, 10.121], [-3.237, 6.482, 10.207], [-3.237, 9.699, 10.208], [0.001, 0.005, 10.184], [-0.0, 3.231, 10.192], [0.0, 6.478, 10.192], [-3.237, 3.23, 10.184], [0.007, 9.69, 12.638], [-3.218, 6.429, 12.517], [-3.256, 9.752, 12.516], [3.229, 6.491, 12.639], [-0.012, 3.286, 12.598], [0.011, 6.423, 12.594], [-1.595, 4.874, 12.212], [-1.633, 8.114, 12.37], [-4.855, 4.853, 12.281], [-4.84, 8.067, 12.372], [1.595, 4.834, 12.21], [-1.618, 1.617, 12.283], [-1.614, 11.326, 14.941], [-3.626, 15.191, 15.269], [-5.488, 19.071, 15.247], [-0.966, 16.512, 15.25], [-6.078, 13.927, 15.269], [-1.776, 8.48, 14.52], [-3.92, 12.528, 15.142], [-5.786, 16.585, 15.142], [-1.459, 14.162, 14.521], [-3.227, 17.794, 15.179], [-7.118, 15.828, 17.167], [-2.58, 13.287, 17.164], [-4.531, 17.16, 17.284], [0.005, 14.557, 17.124], [-5.168, 11.954, 17.287], [-2.844, 10.663, 17.2], [-4.85, 14.557, 17.281], [-0.38, 11.979, 17.199], [-2.231, 15.823, 17.244], [-4.232, 19.764, 17.245], [-1.612, 11.321, 19.321], [-3.554, 15.205, 19.321], [-5.496, 19.088, 19.321], [-0.965, 16.499, 19.321], [-6.144, 13.91, 19.321], [-1.936, 8.732, 19.321], [-3.878, 12.615, 19.321], [-5.82, 16.499, 19.321], [-1.289, 13.91, 19.321], [-3.231, 17.794, 19.321], [-7.115, 15.852, 21.426], [-2.583, 13.263, 21.426], [-4.525, 17.146, 21.426], [0.006, 14.557, 21.426], [-5.173, 11.968, 21.426], [-2.907, 10.673, 21.426], [-4.849, 14.557, 21.426], [-0.318, 11.968, 21.426], [-2.26, 15.852, 21.426], [-4.202, 19.736, 21.426]]}, "run_times": ["search of a film's placings with PET-MAD (88 atoms): 52 s on 16 vCPUs (AMD EPYC).", "r²SCAN+rVV10 relaxation of a slab, 5 runs (40 to 88 atoms): 25 to 330 s each on 16 vCPUs (AMD EPYC, Intel Xeon)."]}